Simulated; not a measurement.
{"formula": "Zr2TiAl", "space_group": "Fm-3m", "property": "optical response and colour of a metal", "method": {"name": "r²SCAN", "program": "dft", "known_error": "In our tests on 21 metals, its reflectance near 633 nm missed the measured one by 4 percentage points in the median, but by 19 to 28 in copper, TiN and AuAl₂, and in an earlier test by 38 in VN."}, "notes": ["The spectrum is that of independent particles, without local fields or spin–orbit coupling. The free electrons' damping isn't calculated, but taken as 0.1 eV. The transitions between bands are smeared by 0.1 eV, and their lifetimes, which would smooth peaks and dips, are left out.", "A reflectance is a flat surface's at normal incidence, and the colour is that of its mirror reflection in daylight. They and ε are means over polarisations. The film is free-standing and has that mean ε, and the sunlight is AM1.5G. The sphere is far smaller than the wavelength, and a value for a range is a mean over photon energy. The dip is the lowest clear local minimum from 390 to 750 nm, and its place is only rough.", "These are the figures of the magnetic order that is given, and can change much with that order. The plasma energy and colour can be far off if the moments are false.", "The lowest plasmon is taken as the first energy at which ε₁ rises through zero with an ε₂ under 2, or under 5 if that zero is sharp. The strongest peak of energy loss can lie far higher. Over 8 eV ε₁ often grazes zero, so the plasmon can be many eV wide, and another zero could have counted. Its energy hasn't been tested against measurement.", "The remaining notes are on the crystal's structure and ground state.", "A real form can lie above another if it is made at high pressure or temperature. DFT can also misrank two forms, as r²SCAN puts rutile above anatase, and hcp Co above bcc.", "r²SCAN can give a metal moments that are too large, or that the real one lacks, and can choose the wrong order."], "caution": "The crystal's structure or ground state is in some doubt; see the notes after the results.", "values": {"unscreened_plasma_energy_of_free_electrons_eV": 3.35, "lowest_plasmon_eV": 8.01, "interband_onset_eV": null, "reflectance_percent": {"450 nm": 52, "550 nm": 52, "633 nm": 49, "650 nm": 49}, "permittivity_at_633_nm": {"ε1": 7.6, "ε2": 20}, "dip_in_reflectance": {"wavelength_nm": 630, "reflectance_percent": 49}, "interband_ε2": {"0.5 eV": 33, "0.75 eV": 24, "1 eV": 24, "1.25 eV": 33, "1.5 eV": 22, "2 eV": 20, "3 eV": 19, "5 eV": 7.4}, "colour_CIELAB": {"L*": 77, "a*": -2, "b*": -1, "C*": 2}, "sunlight_absorbed_by_an_opaque_piece_percent": 47, "daylight_through_a_10_nm_film_percent": 21, "absorption_of_a_small_sphere_in_water_um2_per_um3": {"400 to 700 nm": 11, "700 to 1350 nm": 4.9}, "mean_interband_ε2_from_800_to_2500_nm": 26}, "structure": {"cell": {"a": 6.855}, "sites": [["Zr", "8c", 0.25, 0.25, 0.25], ["Ti", "4a", 0, 0, 0], ["Al", "4b", 0.5, 0.5, 0.5]], "relaxed_in": "r²SCAN", "starting_structure": "a calculated one from the Materials Project"}, "ground_state": {"method": "r²SCAN", "program": "dft", "energy_above_hull_meV_per_atom": 69, "magnetic_order": "ferromagnetic"}, "notes_on_the_results": {"notes": ["The mean ε₁ first rises through zero at 0.66 eV, but with an ε₂ of 29 that is too damped to count as a plasmon. The lowest zero that is sharp, or has little loss, is the plasmon at 8.01 eV.", "Up to 8 eV, the mean ε₂ of the transitions between bands has a local peak of 33 at 1.2 eV. It is already over 1 at 0.3 eV, the lowest energy that is looked at, so no onset is given. A clear window, in which it stays under 1 just above the plasmon, is looked for only where the plasmon lies under 5 eV.", "The absorption of a small sphere of it in water has no strong, clear peak between 0.5 and 5 eV, but rises to 70 μm² per μm³ by 5 eV. The sphere's plasmon needs ε₁ near −3.5 and a small ε₂.", "The remaining notes are on the crystal's structure and ground state.", "Another structure of this formula, one from Alexandria in space group P4/mmm, lies 39 meV per atom below the crystal."]}, "run_times": {"this_property": ["r²SCAN single point with independent-particle optics (4 atoms, 14×14×14 k-mesh, 39 empty bands, spin-polarised): 2.9 min on 4 vCPUs (AMD EPYC)."]}}